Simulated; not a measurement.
{"formula": "RaCrP2O7", "space_group": "P-1", "property": "Bader charges", "method": {"name": "r²SCAN+U (U = 1 eV on Cr), with Bader's analysis of the density", "program": "our DFT code", "known_error": "In our tests on over 100 crystals, our DFT code's and VASP's mean charges of an element differed by 0.01 e in the median, and by about 0.3 e at most, in perchlorates, where our DFT code's match a calculation with all the electrons."}, "notes": ["Sites are numbered by element in the order of the structure's list, and are given only where an element's atoms differ by 0.05 e or more.", "A Bader charge is not an oxidation state: in a salt it's usually smaller, and in an alloy it also counts how the atoms share the space.", "Our own script averages the atoms' charges, and gives any maximum of the density on a bond between two like atoms of a non-metal or metalloid to those atoms.", "The values leave out spin–orbit coupling.", "The remaining notes are on the crystal's structure and ground state.", "Nearly all the compounds of Ra from which the hull is built are copies of like elements' compounds, so a missing competing phase is likelier than usual.", "In our tests on oxides, the gap in r²SCAN with a U missed measured ones by 0.5 eV on average, and was about as often too wide as too narrow.", "r²SCAN+U can choose the wrong magnetic order, or give one to a crystal that really has none."], "structure": {"cell": {"a": 5.379, "b": 7.496, "c": 7.758, "alpha": 103.33, "beta": 90.35, "gamma": 93.69}, "sites": [["Ra", "2i", 0.2201, 0.2721, 0.4262], ["Cr", "2i", 0.2038, 0.1453, 0.9003], ["P", "2i", 0.2778, 0.6853, 0.9042], ["P", "2i", 0.2869, 0.7635, 0.2823], ["O", "2i", 0.0725, 0.8221, 0.9136], ["O", "2i", 0.0639, 0.8841, 0.2954], ["O", "2i", 0.2333, 0.5183, 0.7576], ["O", "2i", 0.2645, 0.6217, 0.091], ["O", "2i", 0.2773, 0.6529, 0.4219], ["O", "2i", 0.4673, 0.1201, 0.71], ["O", "2i", 0.4651, 0.2149, 0.0967]], "relaxed_in": "r²SCAN+U (U = 1 eV on Cr)", "starting_structure": "a guess, made by putting other elements into another crystal's structure, with its cell estimated from like compounds, by learned potentials and a fit to DFT's volumes"}, "values": {"mean_charges_e": {"Ra": 1.75, "Cr": 1.53, "P": 3.86, "O": -1.57}, "charges_of_unlike_sites_e": {"O1": -1.57, "O2": -1.56, "O3": -1.57, "O4": -1.61, "O5": -1.58, "O6": -1.55, "O7": -1.56}, "mean_basin_volumes_Å3": {"Ra": 27.3, "Cr": 11.9, "P": 2.8, "O": 15.3}}, "ground_state": {"method": "r²SCAN+U", "program": "our DFT code", "energy_above_hull_meV_per_atom": 0, "magnetic_order": "antiferromagnetic"}, "run_times": {"this_property": ["Our DFT code, r²SCAN+U single point with Bader charges (44 atoms, 72 k-points, spin-polarised): 4.4 min on 16 vCPUs (Intel Xeon)."]}}